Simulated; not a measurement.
{"formula": "ZrTa4Mo5", "space_group": "P4/mmm", "property": "orbital make-up of the electronic states", "method": {"name": "r²SCAN, with Löwdin's projections of the states", "program": "our DFT code", "known_error": "In our tests on 61 crystals, our DFT code and VASP agreed within 0.05 eV on a centre and 1 point on a share nine times in ten, but another choice of orbitals often changes a share by 10 to 60% of itself, and typically moves a centre by 0.1 eV, or by 0.3 for an early metal's d and 0.7 for a metal's p."}, "notes": ["Our DFT code projects the states on free atoms' orbitals, made orthogonal by Löwdin's method, and our own script averages over energy, so counts and shares are approximate.", "A shell's centre is the mean energy of the middle 80% of its filled states, over all its element's atoms, and its marks are the means around their 10% and 90% points. Its count includes its share of the bonds, so a formally empty shell has one too.", "Energies are from the Fermi level, and states are counted down to −17 eV. A shell may have gaps between its marks, so its centre is a mean and needn't be a level. Weight in a distant band can pull a mark far out, and the centre too.", "Densities of states are of both spins, and are converged to about 5%, except beside narrow peaks and in dips. Those at the Fermi level are averaged over about 0.1 eV, so beside a steep edge they take in its tail.", "The rest of the states lies in shells that aren't named, such as most elements' outer s, or in no orbital, as between the atoms. Most metals' empty p shells aren't projected on, so their neighbours' counts and shares take in part of that weight.", "These states are calculated without spin–orbit coupling, which would split Ta 5d."], "structure": {"cell": {"a": 3.231, "c": 16.283}, "sites": [["Zr", "1a", 0, 0, 0], ["Ta", "2g", 0, 0, 0.204], ["Ta", "2g", 0, 0, 0.4017], ["Mo", "1d", 0.5, 0.5, 0.5], ["Mo", "2h", 0.5, 0.5, 0.108], ["Mo", "2h", 0.5, 0.5, 0.3032]], "relaxed_in": "r²SCAN", "starting_structure": "a calculated one from the Alexandria database"}, "values": {"filled_shells": {"Zr 4d": {"electrons_per_atom": 3.1, "centre_eV": -1.62, "lower_mark_eV": -3.4, "upper_mark_eV": -0.3}, "Ta 5d": {"electrons_per_atom": 3.9, "centre_eV": -2.03, "lower_mark_eV": -3.9, "upper_mark_eV": -0.5}, "Mo 4d": {"electrons_per_atom": 5.3, "centre_eV": -1.86, "lower_mark_eV": -3.8, "upper_mark_eV": -0.4}}, "states_at_the_fermi_level_per_eV_per_atom": 0.84, "mean_states_per_eV_per_atom_in_ranges_from_the_fermi_level": {"−1.5 to 0 eV": 1.33, "−0.3 to 0 eV": 1.13, "0 to 0.3 eV": 0.66, "0 to 1.5 eV": 0.45}, "shares_at_the_fermi_level_percent": {"Mo 4d": 54, "Ta 5d": 22, "Zr 4d": 9, "the rest": 16}, "states_at_the_fermi_level_per_eV_per_atom_of_its_element": {"Zr 4d": 0.72, "Ta 5d": 0.46, "Mo 4d": 0.9}}, "ground_state": {"method": "r²SCAN", "program": "our DFT code", "energy_above_hull_meV_per_atom": 52, "magnetic_order": "none"}, "notes_on_the_results": {"notes": ["Within 1.5 eV of the Fermi level the density of states, per eV and atom and averaged over about 0.1 eV, is highest (1.68) at −0.55 eV. It stays above half of that from −2.28 to +0.03 eV, which reaches beyond those 1.5 eV. Within 1.5 eV of the Fermi level it is lowest (0.21) at +1.35 eV."]}, "run_times": {"this_property": ["Our DFT code, r²SCAN single point with density of states (10 atoms, 363 k-points, 1,600-point k-mesh for the density of states): 17 s on 16 vCPUs (AMD EPYC)."]}}